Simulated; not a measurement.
{"formula": "Mn(H2PO2)2", "space_group": "R-3", "property": "electric field gradients and quadrupole couplings", "method": {"name": "r²SCAN", "program": "dft", "known_error": "In our tests on 74 crystals, none a known magnet or with a U, 83 quadrupole couplings lay typically 10% from the measured ones, but small ones can be far off, and in four salts with nearly degenerate d orbitals Fe's Mössbauer splittings were mostly 1.6 to 3 times too large."}, "notes": ["The gradients are for atoms at rest. Vzz is the tensor's principal value of largest size. A coupling is the size of eQVzz/h, for the isotope's tabulated quadrupole moment Q (Stone, IAEA, INDC(NDS)-0833, 2021). A site's number counts its element's sites in the structure's order.", "The gradients are those of the magnetic state, whose order, uneven filling of the orbitals or slight distortion can give a site a gradient or an asymmetry that the structure's symmetry forbids. Where it makes a site's atoms differ, the largest is given. An NQR line leaves out the hyperfine field of that order, which would split it.", "Our tests had no ²H. Where water or a CH₃, NH₃ or NH₄ group turns, a measured coupling is an average, and can be far smaller.", "The remaining notes are on the crystal's structure and ground state.", "r²SCAN can choose the wrong magnetic order, or give one to a crystal that really has none."], "caution": "Some of these results are doubtful; see the notes after them.", "structure": {"cell": {"a": 20.627, "c": 8.046}, "sites": [["Mn", "18f", 0.0273, 0.2947, 0.3104], ["H", "18f", 0.04, 0.5003, 0.3526], ["H", "18f", 0.0351, 0.2024, 0.8772], ["H", "18f", 0.0701, 0.8869, 0.613], ["H", "18f", 0.0883, 0.8483, 0.1239], ["P", "18f", 0.0228, 0.7866, 0.0605], ["P", "18f", 0.0772, 0.5498, 0.2196], ["O", "18f", 0.0147, 0.7157, 0.1393], ["O", "18f", 0.023, 0.79, 0.8737], ["O", "18f", 0.0412, 0.5982, 0.194], ["O", "18f", 0.0798, 0.5072, 0.0707]], "relaxed_in": "r²SCAN", "starting_structure": "a calculated one from the Materials Project"}, "values": {"sites": {"Mn": {"Vzz_1e21_V_per_m2": -1.21, "asymmetry": 0.67, "Vzz_axis": "at 46° to its shortest bond (to O)", "isotope": "55Mn", "quadrupole_coupling_size_MHz": 9.65, "highest_NQR_line_MHz": 2.69}, "H1": {"Vzz_1e21_V_per_m2": 1.62, "asymmetry": 0.04, "isotope": "2H", "quadrupole_coupling_size_MHz": 0.112, "highest_NQR_line_MHz": 0.085}, "H2": {"Vzz_1e21_V_per_m2": 1.62, "asymmetry": 0.01, "isotope": "2H", "quadrupole_coupling_size_MHz": 0.112, "highest_NQR_line_MHz": 0.084}, "H3": {"Vzz_1e21_V_per_m2": 1.66, "asymmetry": 0.03, "isotope": "2H", "quadrupole_coupling_size_MHz": 0.115, "highest_NQR_line_MHz": 0.087}, "H4": {"Vzz_1e21_V_per_m2": 1.58, "asymmetry": 0.03, "isotope": "2H", "quadrupole_coupling_size_MHz": 0.109, "highest_NQR_line_MHz": 0.083}, "P1": {"Vzz_1e21_V_per_m2": 1.44, "asymmetry": 0.72}, "P2": {"Vzz_1e21_V_per_m2": 1.54, "asymmetry": 0.84}, "O1": {"Vzz_1e21_V_per_m2": 8.49, "asymmetry": 0.53, "isotope": "17O", "quadrupole_coupling_size_MHz": 5.26, "highest_NQR_line_MHz": 1.5}, "O2": {"Vzz_1e21_V_per_m2": 8.31, "asymmetry": 0.33, "isotope": "17O", "quadrupole_coupling_size_MHz": 5.14, "highest_NQR_line_MHz": 1.51}, "O3": {"Vzz_1e21_V_per_m2": 8.61, "asymmetry": 0.46, "isotope": "17O", "quadrupole_coupling_size_MHz": 5.33, "highest_NQR_line_MHz": 1.54}, "O4": {"Vzz_1e21_V_per_m2": 8.55, "asymmetry": 0.15, "isotope": "17O", "quadrupole_coupling_size_MHz": 5.29, "highest_NQR_line_MHz": 1.58}}}, "ground_state": {"method": "r²SCAN", "program": "dft", "energy_above_hull_meV_per_atom": 43, "magnetic_order": "antiferromagnetic"}, "notes_on_the_results": {"notes": ["By Löwdin's projections, Mn's d orbitals hold 5.22 electrons, and dxy + dx²−y² − (dxz + dyz)/2 − dz² is −0.01, with z along the axis of Vzz. These counts move charge from anions to cations, so they compare only between sites with like neighbours, and to about 0.03 electron. A positive imbalance makes Vzz more positive, but uneven p orbitals, which aren't counted, often outweigh it.", "Where the asymmetry is near 1, Vzz's sign and axis say little.", "The remaining notes are on the crystal's structure and ground state.", "Without a U, the gap in r²SCAN of a compound with moments on an open d shell can be several times too narrow."]}, "run_times": {"this_property": ["r²SCAN single point with electric field gradients (132 atoms, 3×3×3 k-mesh, spin-polarised): 88 s on 16 vCPUs (AMD EPYC).", "r²SCAN single point (132 atoms, 3×3×3 k-mesh, spin-polarised): 2.5 min on 16 vCPUs (AMD EPYC).", "Together these used 64 vCPU-minutes."]}}